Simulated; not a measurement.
{"formula": "V2GeC", "space_group": "P6_3/mmc", "property": "relaxed structure and ground state", "method": {"name": "r²SCAN0", "program": "dft", "in_general": "The crystal is relaxed with density functional theory in a plane-wave PAW code, using r²SCAN0, a hybrid of r²SCAN with a quarter of exact exchange, with spin. DFT starts from a learned potential's guess (PET-MAD or PET-OMat) where that lies near the starting structure, and from the starting structure too where the guess goes far. A few collinear magnetic orders are tried wherever a moment survives, and the relaxation keeps the starting symmetry unless such an order lowers it. All this is at 0 K, for perfectly ordered crystals, without zero-point energy, spin–orbit coupling, a Hubbard U or long-range dispersion forces. Here r²SCAN relaxes each crystal first and searches its magnetic orders. r²SCAN0 then relaxes it again on a coarser k-mesh, and its energy is corrected to the usual mesh by the change that r²SCAN shows between the two. In HSE06, where we tested it, that leaves an error of about 2 meV per atom in an insulator, and up to 20 in a metal. Where both functionals give a crystal no moments and a gap of over 0.15 eV, and r²SCAN shows that the coarser mesh displaces its structure, that is corrected in the same way."}, "notes": ["r²SCAN0 began from r²SCAN's result, and ran on a coarser k-mesh. Its energy is corrected to the usual mesh by the change that r²SCAN shows between the two, which in a metal leaves it uncertain by 5 to 20 meV per atom."], "caution": "Some of these results are doubtful; see the notes after them.", "values": {"volume_Å3_per_atom": 11.36, "density_g_per_cm3": 6.82, "formation_energy_eV_per_atom": -0.566, "band_gap_eV": 0.0, "magnetic_order": "none"}, "structure": {"cell": {"a": 2.992, "c": 11.719}, "sites": [["V", "4f", "1/3", "2/3", 0.5903], ["Ge", "2c", "1/3", "2/3", 0.25], ["C", "2a", 0, 0, 0]], "relaxed_in": "r²SCAN0", "starting_structure": "a calculated one from the Materials Project", "before_relaxation": {"space_group": "P6_3/mmc", "cell": {"a": 3.005, "c": 12.024}, "sites": [["V", "4f", "1/3", "2/3", 0.5892], ["Ge", "2c", "1/3", "2/3", 0.25], ["C", "2a", 0, 0, 0]]}}, "notes_on_the_results": {"notes": ["Relaxed V₂GeC: space group P6_3/mmc, 8 atoms in the primitive cell, 11.36 Å³ per atom, 6.82 g/cm³", "Neighbours: V has 3 C at 2.03 Å, 3 Ge at 2.55 Å and 9 V (3 at 2.73 and 6 at 2.99 Å). Ge has 6 V at 2.55 Å and 6 Ge at 2.99 Å. C has 6 V at 2.03 Å [CV₆ octahedron, angles 85 to 95°].", "Formation energy: −0.566 eV per atom, from bcc V (space group Im-3m, ferromagnetic in the lowest state that our search found in r²SCAN0, unlike the real metal), Ge (space group Fd-3m) and graphite (space group P6_3/mmc).", "Magnetism: no moments. r²SCAN gives no moments. A start with parallel high spins in r²SCAN0 ends with a net moment of 0.08 μB per formula unit, on 128 k-points. So faint a moment can come from the mesh, and it was tested on two finer ones. On 243 points it shrinks to 0.01 μB, which is too small for us to count, and lowers the energy by 0.17 meV per atom. Held at its first size there, it raises the energy by 0.63 meV per atom. On 363 points it shrinks to 0.01 μB, which is too small for us to count, and lowers the energy by 0.08 meV per atom. Held at its first size there, it raises the energy by 0.33 meV per atom. So the state without moments is given. The DFT code warns that on 363 points the held run is probably on a saddle, so a held moment may lie lower there than is given. The DFT code warns that on 243 and on 363 points the run without spin is probably on a saddle, so the state without moments may lie lower there than is given.", "r²SCAN had relaxed the crystal to 11.73 Å³ per atom.", "Band gap (r²SCAN0): none, so it is a metal."], "on_the_method": {"caveats": ["The DFT code warns that on 363 points the held run is probably on a saddle, so a held moment may lie lower there than is given. The DFT code warns that on 243 and on 363 points the run without spin is probably on a saddle, so the state without moments may lie lower there than is given."]}}, "run_times": {"this_calculation": ["r²SCAN single point, 15 runs (8 atoms): from 3 s (128 k-points) to 18 s (1,445 k-points, spin-polarised) on 4 vCPUs, summing to 2.2 min.", "r²SCAN single point, 2 runs (16 atoms, 216 k-points, spin-polarised, light settings): 4 to 5 s each on 16 vCPUs (AMD EPYC).", "r²SCAN relaxation (8 atoms, 441 k-points, 5 steps): 8 s on 4 vCPUs (Intel Xeon 6975P-C).", "r²SCAN0 single point, 11 runs (8 atoms): from 33 s (243 k-points) to 14 min (363 k-points, spin-polarised) on 16 vCPUs, summing to 49 min.", "r²SCAN0 relaxation, 2 runs (8 atoms, 128 k-points): 1.9 min (4 steps) and 3.4 min (spin-polarised, 5 steps) on 16 vCPUs (AMD EPYC).", "Together these used 15 vCPU-hours."]}}